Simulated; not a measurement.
{"formula": "Hf2ZrN4", "space_group": "Cmcm", "property": "Seebeck coefficient against doping and temperature", "of": {"carriers": "holes"}, "method": {"name": "Boltzmann equation at a constant relaxation time, on r²SCAN's bands with spin–orbit coupling", "program": "The DFT code and BoltzTraP2 26.3.1", "known_error": "In our tests on 18 doped crystals with gaps under 1 eV in r²SCAN, it missed 76 measured coefficients by 24 μV/K in the median, and nine in ten by under 100. Our checks add no k-points between the lines that a note describes, so a value can occasionally be off by several times what they show, above all where many bands cross near an edge, as in a supercell."}, "notes": ["The undoped values hang on the gap, and the coefficient above all on the assumption that electrons and holes have the same relaxation time.", "Each mass is that of one parabolic band with as many holes and the same conductivity or Seebeck coefficient. Those are of the holes alone, and count the undoped crystal's own among them.", "The values without an axis are for grains of all orientations side by side.", "While one sign of carrier conducts, the coefficient depends on how the relaxation time changes with energy, and not on its length. The second set of values has scattering in proportion to the density of states, which in doped crystals missed measurements by more, nearly always falling short, and sometimes had the wrong sign.", "The highest power factor is sought among the dopings of 10¹⁷ to 10²¹ per cm³ that give the coefficient the carriers' own sign, and leave the Fermi level within 0.5 eV of the gap.", "Doping only moves the Fermi level in the static crystal's bands, which is crude at 10²¹ per cm³. Phonon drag and polarons are left out, and whether the crystal can be so doped or so heated isn't calculated."], "caution": "Some of these results are doubtful; see the notes after them.", "values": {"net_doping_per_cm3": [1e+18, 1e+19, 1e+20, 1e+21], "seebeck_coefficient_microvolt_per_K": {"300 K": [458, 350, 168, 40], "600 K": [-61, 144, 236, 82], "900 K": [-51, -8, 214, 118]}, "seebeck_coefficient_with_scattering_by_density_of_states_microvolt_per_K": {"300 K": [255, 289, 131, 21], "600 K": [-201, -76, 185, 45], "900 K": [-156, -140, 78, 69]}, "seebeck_coefficient_by_axis_microvolt_per_K": {"a": {"300 K": [190, 362, 197, 57], "600 K": [-286, -160, 256, 117], "900 K": [-218, -199, 107, 162]}, "b": {"300 K": [373, 347, 170, 47], "600 K": [-159, 31, 241, 102], "900 K": [-114, -79, 193, 145]}, "c": {"300 K": [512, 349, 164, 35], "600 K": [148, 286, 232, 69], "900 K": [118, 155, 244, 100]}}, "conductivity_over_relaxation_time_1e18_per_ohm_m_s": {"300 K": [0.034, 0.31, 3.0, 27], "600 K": [0.54, 0.56, 2.9, 26], "900 K": [2.1, 2.0, 3.3, 25]}, "conductivity_over_relaxation_time_by_axis_1e18_per_ohm_m_s": {"a": {"300 K": [0.01, 0.072, 0.73, 12], "600 K": [0.53, 0.36, 0.93, 12], "900 K": [2.2, 2.0, 1.6, 13]}, "b": {"300 K": [0.016, 0.13, 1.2, 12], "600 K": [0.36, 0.31, 1.3, 13], "900 K": [1.3, 1.3, 1.6, 13]}, "c": {"300 K": [0.077, 0.72, 7.0, 57], "600 K": [0.74, 1.0, 6.6, 54], "900 K": [2.7, 2.8, 6.6, 50]}}, "undoped_seebeck_coefficient_microvolt_per_K": {"300 K": -178, "600 K": -84, "900 K": -55}, "undoped_seebeck_coefficient_with_scattering_by_density_of_states_microvolt_per_K": {"300 K": -380, "600 K": -209, "900 K": -158}, "undoped_seebeck_coefficient_by_axis_microvolt_per_K": {"a": {"300 K": -485, "600 K": -292, "900 K": -219}, "b": {"300 K": -343, "600 K": -175, "900 K": -118}, "c": {"300 K": 147, "600 K": 124, "900 K": 113}}, "undoped_conductivity_over_relaxation_time_1e18_per_ohm_m_s": {"300 K": 0.019, "600 K": 0.55, "900 K": 2.1}, "undoped_conductivity_over_relaxation_time_by_axis_1e18_per_ohm_m_s": {"a": {"300 K": 0.018, "600 K": 0.56, "900 K": 2.2}, "b": {"300 K": 0.014, "600 K": 0.37, "900 K": 1.4}, "c": {"300 K": 0.024, "600 K": 0.72, "900 K": 2.7}}, "undoped_carriers_of_each_sign_per_cm3": {"300 K": 1.9e+17, "600 K": 6.4e+18, "900 K": 2.7e+19}, "fermi_level_below_the_valence_band_top_eV": {"300 K": [-0.09, -0.03, 0.04, 0.24], "600 K": [-0.15, -0.11, 0.0, 0.23], "900 K": [-0.17, -0.15, -0.05, 0.21]}, "conductivity_mass_in_electron_masses": {"300 K": [0.91, 0.92, 0.94, 1.0], "600 K": [0.96, 0.96, 0.97, 1.1], "900 K": [1.0, 1.0, 1.0, 1.1]}, "seebeck_mass_in_electron_masses": {"300 K": [1.5, 1.5, 1.6, 1.3], "600 K": [1.5, 1.5, 1.5, 1.4], "900 K": [1.5, 1.5, 1.5, 1.5]}, "highest_power_factor_over_relaxation_time_1e10_W_per_m_K2_s": {"300 K": 8.6, "600 K": 21, "900 K": 36}, "doping_at_that_power_factor_per_cm3": {"300 K": 1e+20, "600 K": 3e+20, "900 K": 8e+20}, "seebeck_coefficient_at_that_power_factor_microvolt_per_K": {"300 K": 143, "600 K": 146, "900 K": 130}, "gap_of_these_bands_eV": 0.25}, "structure": {"cell": {"a": 3.105, "b": 10.362, "c": 10.425}, "sites": [["Hf", "8f", 0, 0.3684, 0.0726], ["Zr", "4c", 0, 0.1151, 0.25], ["N", "4a", 0, 0, 0], ["N", "4c", 0, 0.4726, 0.25], ["N", "8f", 0, 0.27, 0.6205]], "relaxed_in": "r²SCAN", "starting_structure": "a calculated one from the Open Quantum Materials Database"}, "ground_state": {"method": "r²SCAN", "program": "dft", "energy_above_hull_meV_per_atom": 0, "magnetic_order": "none"}, "notes_on_the_results": {"notes": ["The undoped crystal's own electrons and holes change the coefficient by 10 μV/K or more up to 10¹⁸ per cm³ at 300 K, up to 10¹⁹ at 600 K and up to 10²⁰ at 900 K, and the second set's often at heavier doping and lower temperature too. Those values, of which some even have their sign reversed, hang on the gap, and on giving electrons and holes the same relaxation time. r²SCAN usually makes a gap too narrow. HSE06 gives these bands a gap of 0.72 eV.", "The bands have a gap of 0.25 eV, against a gap of 0.25 eV without spin–orbit coupling.", "Within 0.3 eV of their top, the valence bands have maxima at Γ (one valley) and at Γ (one valley, 0.29 eV lower).", "The sums count the calculated bands' states within 1.2 eV of the band edges, with BoltzTraP2's limit on the Fermi function's argument (fd._FD_XMAX) set to 60. For the second set, our script finds the mean squared velocity at each energy in bins of 0.005 meV, on up to eight randomly shifted k-meshes.", "BoltzTraP2 interpolated the bands from 740 k-points that symmetry leaves distinct, and misses further points near the edges by about 1 meV. The crystal's lattice planes lie up to 10.4 Å apart, so each k-point near a band edge was put on a line of 12 across the zone, at right angles to those planes. As a check, the sums were repeated with lines of half as many, and with a Fourier series that is smoother from one line to the next, and on a coarser mesh of the interpolated bands, each time with other random shifts. That changes the given tables of Seebeck coefficients and conductivities by 4% or less, with a coefficient's size taken as at least 86 μV/K and at most 500.", "The remaining notes are on the crystal's structure and ground state.", "In r²SCAN, a gap as narrow as this crystal's is often half the real one, or less."]}, "run_times": {"this_property": ["r²SCAN+SOC single point with band energies, 5 runs (14 atoms, 180 k-points): from 29 s (bands at 54 k-points) to 2.8 min (bands at 217 k-points) on 16 vCPUs, summing to 7.2 min.", "BoltzTraP2, band interpolation and Boltzmann transport, 4 runs (14 atoms, 8 bands): from 13 s (627 irreducible k-points) to 32 s (740 irreducible k-points) on 4 vCPUs (AMD EPYC), summing to 73 s.", "BoltzTraP2, band interpolation and search for valleys (14 atoms, 8 bands, 313 irreducible k-points): 2 s on 4 vCPUs (AMD EPYC).", "Together these used 2.0 vCPU-hours."]}}